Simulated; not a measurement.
{"formula": "K2SiSe3", "space_group": "C2/m", "property": "phonon spectrum", "method": {"name": "harmonic phonons by finite displacements in r²SCAN+rVV10", "program": "Our DFT code for the forces and phonopy 4.13 for the interpolation, with our own scripts for the force constants and sums", "known_error": "In our tests of r²SCAN, 11 of 136 crystals with a measured structure had an imaginary mode, and in 7 crystals whose lowest mode was at 20i to 73i cm⁻¹, VASP's lay within 9 cm⁻¹ of it."}, "notes": ["The force constants are from frozen waves at 6 distinct wavevectors, on a superlattice that is at least 13 Å across.", "The LO–TO splitting is from Born charges and ε∞ found by perturbation theory in our DFT code with r²SCAN.", "The optical frequencies at Γ are without the shift of the longitudinal modes.", "The zone's boundary is listed only where a wave doubles the cell.", "The dispersion's lines are in the reciprocal axes of the conventional cell, and run from Γ up to the wave that doubles the primitive cell. A point with * is interpolated, which is least sure for the lowest branches, and can make a real mode imaginary. At ζ = 0 the longitudinal modes have their shift for that direction.", "A negative frequency is an imaginary one.", "Wavevectors q are in the reciprocal axes of the conventional cell.", "The remaining notes are on the crystal's structure and ground state.", "The gap in r²SCAN+rVV10 is typically 20 to 30% too narrow, by our tests."], "caution": "Some of these results are doubtful; see the notes after them.", "structure": {"cell": {"a": 13.342, "b": 6.889, "c": 9.555, "beta": 124.6}, "sites": [["K", "4i", 0.0866, 0, 0.3713], ["K", "4i", 0.3123, 0, 0.1846], ["Si", "4i", 0.3794, 0, 0.8148], ["Se", "4g", 0, 0.2486, 0], ["Se", "4i", 0.1986, 0, 0.7755], ["Se", "4i", 0.3854, 0, 0.5874]], "relaxed_in": "r²SCAN+rVV10", "starting_structure": "a calculated one, made by putting other elements into a structure from the Materials Project or the Crystallography Open Database and relaxing it with the learned potential PET-OMat"}, "values": {"has_imaginary_modes": true, "most_imaginary_frequency_cm-1": -11, "most_imaginary_at": "q = (0, 0, 1/2)", "highest_frequency_cm-1": 498, "optical_frequencies_at_gamma_cm-1": [18, 44, 49, 53, 58, 69, 76, 84, 93, 95, 102, 104, 104, 106, 108, 112, 114, 120, 126, 138, 139, 143, 144, 150, 170, 224, 234, 291, 385, 404, 454, 473, 474], "highest_longitudinal_frequency_at_gamma_cm-1": 498, "frequencies_at_zone_boundary_cm-1": {"q = (0, 0, 1/2)": [-11, 26, 29, 33, 36, 52, 52, 60, 74, 77, 84, 87, 91, 100, 102, 104, 107, 109, 113, 117, 117, 124, 136, 139, 150, 152, 156, 170, 225, 234, 292, 403, 420, 453, 474, 480], "q = (1, 0, 0)": [7, 33, 35, 37, 41, 46, 53, 56, 64, 70, 89, 91, 95, 100, 104, 105, 107, 110, 116, 116, 117, 127, 137, 139, 144, 146, 147, 173, 225, 234, 292, 399, 401, 462, 478, 488], "q = (1, 0, 1/2)": [22, 25, 30, 47, 47, 50, 52, 59, 64, 76, 94, 94, 95, 98, 99, 100, 104, 104, 113, 119, 121, 122, 135, 139, 144, 148, 156, 171, 224, 234, 292, 386, 401, 461, 476, 495], "q = (1/2, 1/2, 1/2)": [23, 37, 44, 49, 53, 58, 70, 74, 79, 82, 84, 85, 91, 92, 95, 100, 101, 111, 115, 121, 131, 133, 134, 144, 144, 146, 150, 166, 224, 228, 294, 393, 413, 439, 475, 479], "q = (1/2, 1/2, 0)": [32, 36, 40, 50, 50, 54, 67, 69, 78, 82, 84, 87, 89, 94, 95, 108, 110, 112, 115, 117, 124, 130, 130, 142, 147, 148, 155, 165, 222, 228, 293, 390, 414, 441, 475, 477]}, "dispersion_cm-1": {"(ζ, 0, 0)": {"ζ = 0": [0, 0, 0, 18, 44, 52, 53, 58, 69, 76, 84, 93, 100, 103, 104, 104, 106, 108, 112, 114, 120, 130, 138, 139, 143, 148, 160, 170, 224, 234, 291, 404, 411, 454, 473, 483], "ζ = 1/3*": [-11, 17, 28, 34, 41, 41, 53, 59, 70, 74, 86, 93, 96, 100, 103, 107, 107, 112, 113, 115, 117, 126, 132, 139, 144, 155, 157, 169, 225, 234, 291, 403, 407, 456, 474, 485], "ζ = 1/2*": [-9, 25, 32, 35, 39, 46, 53, 56, 69, 71, 88, 93, 96, 97, 102, 106, 106, 112, 114, 117, 118, 124, 130, 139, 145, 152, 157, 169, 225, 234, 291, 402, 404, 458, 476, 486], "ζ = 1": [7, 33, 35, 37, 41, 46, 53, 56, 64, 70, 89, 91, 95, 100, 104, 105, 107, 110, 116, 116, 117, 127, 137, 139, 144, 146, 147, 173, 225, 234, 292, 399, 401, 462, 478, 488]}, "(0, ζ, 0)": {"ζ = 0": [0, 0, 0, 18, 44, 49, 53, 58, 69, 76, 93, 95, 98, 103, 104, 106, 108, 109, 114, 120, 126, 128, 138, 139, 143, 144, 150, 170, 224, 234, 291, 385, 412, 454, 473, 474], "ζ = 1/6*": [-10, 11, 29, 31, 47, 49, 57, 58, 69, 78, 91, 95, 97, 103, 103, 104, 107, 112, 115, 120, 126, 126, 138, 140, 143, 144, 150, 169, 224, 232, 292, 385, 413, 450, 473, 474], "ζ = 1/2*": [20, 31, 37, 47, 54, 57, 66, 70, 78, 83, 83, 87, 91, 96, 100, 104, 109, 114, 115, 118, 128, 128, 139, 142, 143, 145, 148, 165, 224, 228, 293, 388, 413, 442, 475, 476], "ζ = 1": [7, 33, 35, 37, 41, 46, 53, 56, 64, 70, 89, 91, 95, 100, 104, 105, 107, 110, 116, 116, 117, 127, 137, 139, 144, 146, 147, 173, 225, 234, 292, 399, 401, 462, 478, 488]}, "(0, 0, ζ)": {"ζ = 0": [0, 0, 0, 18, 44, 50, 53, 58, 69, 76, 84, 93, 96, 103, 104, 105, 106, 108, 112, 119, 120, 126, 138, 139, 143, 149, 162, 170, 224, 234, 291, 404, 419, 454, 473, 479], "ζ = 1/4*": [-10, 19, 25, 37, 40, 41, 53, 58, 72, 77, 84, 91, 91, 102, 104, 104, 108, 109, 112, 116, 117, 128, 137, 139, 143, 152, 159, 170, 224, 234, 291, 404, 419, 453, 473, 480], "ζ = 5/12*": [-11, 26, 29, 34, 36, 51, 52, 58, 74, 77, 84, 88, 91, 100, 102, 104, 107, 109, 113, 116, 120, 123, 137, 139, 148, 154, 155, 170, 225, 234, 292, 403, 420, 453, 474, 480], "ζ = 1/2": [-11, 26, 29, 33, 36, 52, 52, 60, 74, 77, 84, 87, 91, 100, 102, 104, 107, 109, 113, 117, 117, 124, 136, 139, 150, 152, 156, 170, 225, 234, 292, 403, 420, 453, 474, 480]}}, "density_of_states": {"bin_width_cm-1": 25, "percent_of_modes": [2, 11, 12, 15, 18, 14, 6, 0, 3, 3, 0, 3, 0, 0, 0, 2, 3, 2, 3, 4], "percent_imaginary": 0.2}, "mean_frequency_cm-1": null, "zero_point_energy_meV_per_atom": null, "vibrational_entropy_J_per_K_mol_atoms": null, "isochoric_heat_capacity_J_per_K_mol_atoms": null}, "ground_state": {"method": "r²SCAN+rVV10", "program": "our DFT code", "energy_above_hull_meV_per_atom": 0, "magnetic_order": "none"}, "notes_on_the_results": {"notes": ["There are imaginary modes at 1 of the 6 wavevectors that were calculated. The lowest calculated mode is 11i cm⁻¹ at q = (0, 0, 1/2). It has 80% of its kinetic energy on Se and 17% on K. Se moves furthest. So the crystal would probably distort at 0 K, unless zero-point motion prevents it. Heat can make such a structure stable, which harmonic phonons can't show.", "The sums over the modes don't count as values, since they need every mode to be real. With every imaginary mode, which is 0.2% of all, taken as a real one of the same size, the sums over the zone give a mean frequency of 156 cm⁻¹, a zero-point energy of 29.0 meV per atom, and at 298 K an entropy of 40.3 and a heat capacity of 23.3 J/(K·mol of atoms). The lowest gap in the spectrum runs from 173 to 222 cm⁻¹."]}, "run_times": {"this_property": ["Our DFT code, r²SCAN+rVV10 single point, 97 runs: from 13 s (12 atoms, 96 k-points) to 59 s (24 atoms, 48 k-points) on 16 vCPUs (Intel Xeon), summing to 53 min.", "Our DFT code, r²SCAN DFPT permittivity and Born charges with their ground state (12 atoms, 45 k-points, further k-points of its own for the field's response): 31 s on 16 vCPUs (Intel Xeon).", "phonopy, phonon spectrum and thermal properties from given force constants (12 atoms): 3 s on 4 vCPUs (AMD EPYC).", "phonopy, phonon density of states from given force constants (12 atoms): 2 s on 4 vCPUs (AMD EPYC).", "phonopy, phonon dispersion from given force constants (12 atoms): 1 s on 4 vCPUs (AMD EPYC).", "Together these used 14 vCPU-hours."]}}